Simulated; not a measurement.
{"formula": "Cs2KZrF6", "space_group": "R-3", "property": "relaxed structure and formation energy", "method": {"name": "r²SCAN", "program": "dft", "known_error": "On oxides and halides in our tests, it missed measured formation enthalpies by 0.07 eV per atom and volumes by 1% on average. Its competing phases and elements may have used any of our builds. Put on one zero, their energies agreed within 0.13 meV per atom in nine of ten, but about one magnetic run in fifty ended in another state."}, "notes": ["The hull is built from a list of measured and predicted phases of these elements, in the same method. Most of those were relaxed by a learned potential and then loosely by DFT, which in a few left the potential's cell as it was.", "In our tests the cohesive energies of 22 transition metals missed by 0.4 eV per atom on average, and a compound carries its elements' errors in proportion.", "The formation energy is relative to bcc Cs, bcc K, ω-Zr (lower in r²SCAN than its usual form) and F₂ molecules.", "Our list of phases has no other structure of this formula, so none was compared.", "Its gap is called direct or indirect in the zone of the magnetic cell, which is twice as large as the crystal's primitive cell and folds its bands.", "r²SCAN can choose the wrong magnetic order, or give one to a crystal that really has none."], "caution": "Some of these results are doubtful; see the notes after them.", "values": {"formation_energy_eV_per_atom": -3.323, "energy_above_hull_meV_per_atom": 42, "cohesive_energy_eV_per_atom": 4.64, "band_gap_eV": 1.16, "gap_is_direct": false, "least_direct_gap_eV": 1.24, "density_g_per_cm3": 4.18, "volume_Å3_per_atom": 20.29, "magnetic_order": "antiferromagnetic", "kind_of_order_is_decided_in_this_method": true, "net_moment_μB_per_formula_unit": 0.0, "dimensions_of_bonding": 3, "is_polar": false, "nearest_neighbours_Å": {"Zr–F": 2.12, "K–F": 2.59, "Cs–F": 3.13}, "neighbours": {"Cs": "12 F at 3.13 to 3.65 Å [distorted CsF₁₂ cuboctahedron]", "K": "6 F at 2.59 Å [KF₆ octahedron]", "Zr": "6 F at 2.12 Å [ZrF₆ octahedron, angles 82 to 98°]", "F": "1 Zr at 2.12 Å, 1 K at 2.59 Å and 4 Cs at 3.13 to 3.65 Å"}, "shortest_distances_of_other_pairs_Å": {"Cs–Zr": 3.83, "Cs–K": 3.88}, "lowest_mixture_of_other_formulas": [{"formula": "Cs2ZrF6", "space_group": "P-3m1", "share_of_atoms": 0.675, "formation_energy_eV_per_atom": -3.694, "structure_is_from": "the Materials Project"}, {"formula": "KF", "space_group": "Fm-3m", "share_of_atoms": 0.2, "formation_energy_eV_per_atom": -2.929, "structure_is_from": "the Materials Project"}, {"formula": "CsF", "space_group": "Fm-3m", "share_of_atoms": 0.1, "formation_energy_eV_per_atom": -2.856, "structure_is_from": "the Materials Project"}, {"formula": "Zr", "share_of_atoms": 0.025}], "energy_above_that_mixture_meV_per_atom": 42}, "structure": {"cell": {"a": 6.752, "c": 15.418}, "sites": [["Cs", "6c", 0, 0, 0.2515], ["K", "3a", 0, 0, 0], ["Zr", "3b", 0, 0, 0.5], ["F", "18f", 0.0219, 0.4721, 0.2346]], "relaxed_in": "r²SCAN", "before_relaxation": {"source": "a calculated one from the Alexandria database", "space_group": "R-3", "cell": {"a": 6.875, "c": 15.639}, "sites": [["Cs", "6c", 0, 0, 0.2514], ["K", "3a", 0, 0, 0], ["Zr", "3b", 0, 0, 0.5], ["F", "18f", 0.0253, 0.4656, 0.2348]]}}, "notes_on_the_results": {"notes": ["DFT reaches this structure both by itself and after a learned potential has taken the relaxation's first steps. No distortion of lower symmetry was looked for, except any that an order of spins or orbitals brings, so the crystal may be unstable against one.", "Without a U, the gap in r²SCAN of a compound with moments on an open d shell can be several times too narrow."]}, "run_times": {"relaxation_and_ground_state": ["The learned potential PET-MAD, first guess at the structure, which DFT may not use (10 atoms): 18 s on 4 vCPUs (AMD EPYC).", "r²SCAN single point, 5 runs: from 7 s (10 atoms, 4×4×4 k-mesh, light settings) to 25 s (20 atoms, 32 k-points, spin-polarised, light settings) on 4 vCPUs (Intel Xeon), summing to 75 s.", "r²SCAN single point, 5 runs (spin-polarised): from 7 s to 15 s (both of those: 10 atoms, 6×6×6 k-mesh) on 16 vCPUs (Intel Xeon), summing to 56 s.", "r²SCAN relaxation, 2 runs (10 atoms, spin-polarised): 16 s (98 k-points, 9 steps) and 17 s (50 k-points, 6 steps) on 16 vCPUs (Intel Xeon).", "r²SCAN single point with band energies, 2 runs (20 atoms, 108 k-points, spin-polarised): 29 s (bands at 26 k-points) and 50 s (bands at 51 k-points) on 16 vCPUs (Intel Xeon).", "Together these used 51 vCPU-minutes."]}}